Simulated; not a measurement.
{"property": "core-level binding energies and their shifts (XPS)", "surface": "hydroxylated α-Al₂O₃(0001), with 15.3 bridging OH per nm²", "species": "GaMe (methylgallium), adsorbed whole. Its Ga is bonded to 1 O of the surface.", "structure_from": "r²SCAN+rVV10 in our DFT code relaxed it, after a search with a learned potential. It's the lowest structure found in which the adsorbate stays whole, and its reactions, which may lead lower, weren't searched for. In that functional it lies at -0.92 eV from the clean slab and the free adsorbate.", "series": ["Core levels after adsorption of GaMe on the metals, nitrides and oxides that meet in selective deposition, changing the surface"], "slab": "The slab was cut from the bulk crystal, with 4 Al–O₃–Al layers, of which the lowest is held. Each outer Al was replaced by three H. Its back is bare and relaxed. Here its cell has 49 Al, 84 O, 24 H, Ga and C in all, on 1.37 nm², which makes 0.73 of the added species per nm².", "definition": "A binding energy is the energy that takes one electron out of that atom's core shell, with the other electrons relaxed and the nuclei held, as in the main line of an X-ray photoelectron spectrum (XPS). It counts from the clean face's vacuum level, with the substrate's own lines held where they are on the clean face, as spectra are aligned in practice. A measured spectrum counts from the sample's Fermi level, and so lies several eV lower, so it's the distances between the lines here, the substrate's included, that compare with one. A shift is this line less the other, so that a positive one is a higher binding energy. Its initial-state part is the change in the depth of the shell's Kohn–Sham level without a hole, and its final-state part is the rest, which is negative where the hole is better screened. Satellites, multiplets and vibrations are left out.", "method": "Plane-wave PAW DFT in VASP 6.6.1, in r²SCAN, HSE06 and PBEsol, all on that one structure, with a cutoff of 450 eV, real-space projectors, Gaussian smearing of 0.05 eV, the Γ point, and the Coulomb kernel cut off across the vacuum. The PAW files are Al_GW, O, H, Ga_d and C. Each energy is the difference of two self-consistent total energies, with and without the hole (ΔSCF). The hole is spherical and has no spin, and the rest of the core is frozen. The runs have no spin. The electron leaves the slab. Our own classical correction turns the thin slab, with a hole in every cell, into a thick solid with one hole. It treats the hole as a charge in a layered dielectric (after Komsa and Pasquarello, Phys. Rev. Lett. 110, 095505, 2013), whose permittivity is the slab's own answer to a field in r²SCAN. With a hole the bands' fillings are held, with few or no empty bands, so VASP's warnings of too few bands and of their order are expected. The energy is minimised until a step gains under 3 meV, or for at most 16 steps (twice, if those still gain over 30), in PBEsol from the ground state's orbitals, and then in each other functional from the last one's. That aims at the state which grows out of the ground state, though where the hole pulls an empty level down, electrons can drift into it. Charges are Bader's, from critic2, and count the hole's own. They're only a rough guide to a shift, since a hole makes its atom's basin swell, and the border between two atoms of one element moves easily. So a species' gain of Bader electrons overstates what the hole draws from the slab, most of all where its atom is bonded to the surface. A bond here is a distance within about 0.4 Å of the sum of two covalent radii.", "scale": "The calculation gives only differences, so each functional is made to match one measured line of each element, which no shift depends on: Ga 2p3/2 at 1116.4 eV from the Fermi level in gallium (as given by the X-Ray Data Booklet), with HSE06 made to match r²SCAN on GaMe3 gas instead; C 1s at 290.84 eV in CH4 gas (as given by Wang and Chong, 2025); O 1s at 539.9 eV in H2O gas (as given by Ozaki et al., 2016); Al 2p3/2 at 72.7 eV from the Fermi level in aluminium (as given by Preobrajenski et al., 2021), with HSE06 made to match r²SCAN on AlCl3 gas instead. ", "known_errors": "Our lab check was on OH, water and small molecules on oxides, half of them on TiO₂. r²SCAN missed 14 measured shifts between two lines of one element in one sample by 0.30 eV on average, or 11% of their mean size (HSE06 by 0.31 eV and PBEsol by 0.29 eV), and by 1.1 at most, and had the right sign in 14 of the 14 of 0.2 eV or more. It missed 4 distances between lines of unlike elements by 0.34 eV on average, or 0.16% (HSE06 by 0.26 eV and PBEsol by 0.53 eV), and by 0.5 at most. That met our own marks. It had no case like this one, with such a species on this sort of substrate, so these values' errors may be larger. The scale of Ga and Al is set in a metallic crystal, and carries over to other materials less well. On such scales r²SCAN's binding energies of gases were off from measurements by -0.1 to +0.1 eV for Sn, -1.2 to -0.3 eV for Ti, -1.1 to -0.3 eV for Cr, +0.3 to +0.4 eV for Fe and +0.2 to +0.9 eV for Co (at most 0.3%), and no other element was tested. A distance between such a line and another element's has that error too, and shifts between like compounds should be surer. On the molecules by which we chose the PAW files, r²SCAN's shifts differed on average from those of all-electron PySCF, whose whole core relaxes, by 0.04 eV for Ga (2%; 4 molecules; 0.29 eV in the final-state part alone), 0.05 eV for C (1%; 10 molecules; 0.03 eV in the final-state part alone), 0.03 eV for O (2%; 8 molecules; 0.05 eV in the final-state part alone) and 0.15 eV for Al (6%; 6 molecules; 0.09 eV in the final-state part alone). In tests on a few insulators and semiconductors, a line moved by 0.03 eV on average and 0.16 at most with the holes twice as far apart, at the same coverage (21 holes, in PBEsol); by 0.03 eV on average and 0.10 at most with a thicker slab (9 holes, in PBEsol); by 0.01 eV on average and 0.08 at most with a finer k-mesh (15 holes, in PBEsol); by 0.03 eV on average and 0.13 at most with a cutoff of 600 eV and exact projectors (9 holes, in r²SCAN). Between our thin slabs of one compound, the distance of the substrate's own lines from each other varies by up to about 0.4 eV (0.7 in SrTiO₃). No shift of a surface species from a free molecule was checked against measurements, and such a one also has the error of the face's vacuum level. The lines are for this coverage, and include the field of the species in the other cells. In three PBEsol tests outside metals, a quarter of the coverage moved a line by 0.14 to 0.37 eV, or 14 to 27% of the species' change to the vacuum level. A line also depends on its structure: bonds 0.02 Å shorter moved one molecule's Hf 4f by 0.22 eV.", "substrate": {"about": "Its own lines are of a hole on one atom near the clean slab's middle, which is only 4 Å under its outermost atoms, moved by their initial-state shifts to the mean of that element's atoms there.", "binding_energy_eV": {"Al 2p3/2": {"r²SCAN": 77.52, "HSE06": 77.42, "PBEsol": 77.28}, "O 1s": {"r²SCAN": 534.24, "HSE06": 534.16, "PBEsol": 534.34}}, "standard_deviation_of_those_atoms'_levels_in_r²SCAN_eV": {"Al": 0.13, "O": 0.04}, "electronic_permittivity_in_the_slab's_middle_in_r²SCAN": 3.1, "change_of_the_vacuum_level_from_the_clean_face's_in_r²SCAN_eV": 0.52}, "lines": [{"line": "Ga 2p3/2", "atom": "Ga1", "which_is": "Ga in GaMe, bonded to C, and to O of the surface", "atoms_like_it_with_itself": 1, "bond_lengths_ang": {"C": [2.04], "surface O": [2.21]}, "height_over_the_clean_face's_outermost_heavy_atom_ang": 2.2, "binding_energy_eV": {"r²SCAN": 1121.57, "HSE06": 1121.59, "PBEsol": 1121.49}, "shifts": [{"from": "free GaMe's Ga bonded to C", "eV": {"r²SCAN": -2.77, "HSE06": -2.74, "PBEsol": -2.81}, "initial-state_part_in_r²SCAN_eV": -1.21, "final-state_part_in_r²SCAN_eV": -1.56}], "in_r²SCAN": {"bader_charge_without_and_with_the_hole_e": [0.55, 1.1], "species'_gain_of_bader_electrons_with_the_hole": 0.25, "correction_for_the_hole's_images_already_included_eV": 2.45}}, {"line": "C 1s", "atom": "C2", "which_is": "C in GaMe, bonded to 3 H and Ga", "atoms_like_it_with_itself": 1, "bond_lengths_ang": {"H": [1.09, 1.1, 1.1], "Ga": [2.04]}, "height_over_the_clean_face's_outermost_heavy_atom_ang": 2.8, "binding_energy_eV": {"r²SCAN": 287.74, "HSE06": 287.75, "PBEsol": 287.85}, "shifts": [{"from": "free GaMe's C bonded to 3 H and Ga", "eV": {"r²SCAN": -1.54, "HSE06": -1.54, "PBEsol": -1.55}, "initial-state_part_in_r²SCAN_eV": -0.45, "final-state_part_in_r²SCAN_eV": -1.09}], "in_r²SCAN": {"bader_charge_without_and_with_the_hole_e": [-0.45, -1.21], "species'_gain_of_bader_electrons_with_the_hole": 0.15, "correction_for_the_hole's_images_already_included_eV": 2.54}}, {"line": "O 1s", "atom": "O3", "which_is": "surface O bonded to H and 2 Al, and to Ga of the species", "atoms_like_it_with_itself": 1, "bond_lengths_ang": {"H": [0.98], "Al": [1.85, 2.02], "species Ga": [2.21]}, "hydrogen_bonds": ["donated to O, 2.05 Å from the H", "donated to O, 2.07 Å from the H"], "height_over_the_clean_face's_outermost_heavy_atom_ang": 0.0, "binding_energy_eV": {"r²SCAN": 535.76, "HSE06": 535.67, "PBEsol": 535.75}, "shifts": [{"from": "the substrate's own line", "eV": {"r²SCAN": 1.52, "HSE06": 1.52, "PBEsol": 1.41}, "initial-state_part_in_r²SCAN_eV": 1.22, "final-state_part_in_r²SCAN_eV": 0.3}], "in_r²SCAN": {"bader_charge_without_and_with_the_hole_e": [-1.49, null], "correction_for_the_hole's_images_already_included_eV": 2.26}}], "agreement_of_the_functionals": {"shifts_whose_sign_they_agree_on": 3, "shifts_whose_sign_they_disagree_on": 0, "their_mean_span": "0.06 eV, or 3% of the shifts' mean size"}, "clean_face's_top_atoms'_binding_energies_in_r²SCAN_eV": ["O bonded to H and 2 Al, 0.0 Å deep: 535.89", "O bonded to 4 Al, 2.2 Å deep: 534.48"], "structure": {"about": "In Å, with z along the outward normal. The atoms with lines are numbered, and the rest of the species and the slab's nearest atoms follow.", "cell_ang": [[12.576, 0.0, 0.0], [-6.288, 10.891, 0.0], [0.0, 0.0, 21.0]], "atoms": ["Ga1 0.00 0.00 0.00", "C2 1.56 -1.15 0.65", "O3 0.51 0.06 -2.15", "H 1.53 -2.20 0.33", "H 2.53 -0.73 0.36", "H 1.53 -1.15 1.74", "H 1.27 0.68 -2.20", "Al 0.87 -1.48 -3.12", "H 2.58 -1.75 -1.36", "Al -0.94 0.61 -3.44", "H 0.19 -2.91 -1.40", "H 3.69 0.23 -1.38", "H -2.00 -0.03 -1.34", "H -1.01 1.85 -1.33", "O -0.51 -0.99 -4.33", "O -1.19 2.08 -2.25", "O -2.10 -0.36 -2.25", "O 1.98 -0.51 -4.35", "O -0.25 -2.57 -2.18", "O 2.42 -1.94 -2.29", "O 0.25 1.75 -4.35", "O 3.31 0.53 -2.22", "O 1.50 2.73 -2.25", "H 2.12 -3.99 -2.19", "H 1.64 3.01 -1.34", "Al -0.04 3.21 -3.09", "Al 1.77 1.12 -5.21", "Al 3.58 -0.96 -3.44", "O 1.35 -4.59 -2.20"]}, "run_times": ["the ground state of a slab in VASP, in PBEsol and then r²SCAN and then HSE06, with its answer to a field (159 atoms): 1,998 s on 16 vCPUs (AMD EPYC).", "a core hole of a slab in VASP, in PBEsol and then r²SCAN and then HSE06, 3 runs (159 atoms): 720 to 1,165 s each on 16 vCPUs (AMD EPYC, Intel Xeon)."]}